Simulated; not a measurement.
{"formula": "LiNbRuSn", "space_group": "F-43m", "property": "Mössbauer parameters", "of": {"nucleus": "99Ru"}, "method": {"name": "r²SCAN", "program": "dft", "known_error": "In our tests its isomer shifts missed 11 measured ones by 0.06 mm/s on average, of a range of 1.9."}, "notes": ["The parameters are for atoms at rest. Velocities are for the γ ray of 89.4 keV.", "The isomer shift is against Ru metal, from the density at the nucleus by a straight line that is fitted to the measured shifts of 11 sites. Four of those are complex ions, which we calculated in salts of our own choice.", "The values leave out spin–orbit coupling.", "The remaining notes are on the crystal's structure and ground state.", "In an intermetallic compound, boride, carbide or silicide of a transition metal, the gap in r²SCAN can be too wide as well as too narrow."], "values": {"sites": {"Ru": {"isomer_shift_mm_per_s": -0.22, "quadrupole_coupling_mm_per_s": 0}}}, "structure": {"cell": {"a": 6.305}, "sites": [["Li", "4a", 0, 0, 0], ["Nb", "4c", 0.25, 0.25, 0.25], ["Ru", "4b", 0.5, 0.5, 0.5], ["Sn", "4d", 0.75, 0.75, 0.75]], "relaxed_in": "r²SCAN", "starting_structure": "a calculated one from the Alexandria database"}, "ground_state": {"method": "r²SCAN", "program": "dft", "energy_above_hull_meV_per_atom": 0, "magnetic_order": "none"}, "notes_on_the_results": {"notes": ["By Löwdin's projections, Ru's d orbitals hold 7.51 electrons. These counts move charge from anions to cations, so they compare only between sites with like neighbours, and to about 0.03 electron."]}, "run_times": {"this_property": ["r²SCAN single point with electric field gradients (4 atoms, 9×9×9 k-mesh): 13 s on 4 vCPUs (Intel Xeon).", "r²SCAN single point (4 atoms, 9×9×9 k-mesh): 13 s on 4 vCPUs (Intel Xeon).", "Together these used 1.7 vCPU-minutes."]}}